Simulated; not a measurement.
{"material": "amorphous SiO₂/largely crystalline HfO₂ with an oxide layer of 75% Dy and 25% Nb", "family": "dipole layers between amorphous silica and largely crystalline hafnia", "design": {"dopant": "Dy", "codopant": "Nb", "share": 25}, "added_cations_1e14_per_cm2": {"Dy": 5.44, "Nb": 1.81}, "method": "Learned potentials made this structure. NEP89 quenched the two films, and PET-MAD relaxed them, and then, with every mass set to 25 u, melted the middle of the stack at 5000 K, held it at 3200 K for 4.5 ps, cooled it to 1400 K in 9 ps and then to 100 K, and relaxed it. r²SCAN in our DFT code at 500 eV (PAW, Γ point, dipole correction) then relaxed it for up to 12 steps, towards 0.12 eV/Å. Atoms tagged 0 stayed where the potentials put them, and those tagged 2 moved as one body. The undoped stacks' and crystalline oxides' values were calculated beforehand in our DFT code, with the same PAW files. A threshold shift is the vacuum step of a blank, which is the same stack with a layer of HfO₂, less this stack's. The learned potential is poor for open 4f shells, so it melted Y in place of Dy, and only the DFT relaxation tells the two apart. There Dy is trivalent, with its 4f electrons held in the core, so their levels are left out of the gap.", "check_against_measurements": "This method missed its check: for six elements, differences between mean shifts were 0.32 V off, where 0.25 was allowed and predicting no change gives 0.44. That supports a large change's direction, and not its size. The other quantities are unchecked. Measured with Dy alone, in other stacks: about −0.25 V from a 1 nm cap, of which an unknown share reached the interface (Van Elshocht et al., Journal of Vacuum Science and Technology B 27, 209, 2009). No measured shift was compared for Nb.", "limits": "There is no silicon channel, gate metal or fixed charge, and the layer was put at the interface by hand. The potentials have no explicit long-range electrostatics. PET-MAD's energies favour large dipoles more than r²SCAN's do, so it probably exaggerates differences between layers. The slab's free faces can set its gap. The melt's height is fixed by an assumed volume for each oxide, which the added thickness mostly repeats.", "note": "This is one small glass. Its step scatters from glass to glass by 0.6 to 1.2 V, depending on the layer, so only the mean of many is a prediction. A state's shares are as our DFT code divides it among the atoms, and another division would give other shares.", "caution": "Some of these results are doubtful; see the notes after them.", "zero_of_the_shifts": "The blank only adds HfO₂ to HfO₂, which should shift nothing, yet its vacuum step lies 0.26 ± 0.05 V from that of the stack with no layer, for an unknown cause. So the zero of these shifts is unsure by about that much, and those from the blank were mostly more negative than the measured ones.", "threshold_shift_of_all_cells_V": {"mean": -0.32, "standard_error": 0.066, "cells": 128, "mean_from_the_stack_with_no_layer": -0.056}, "r2SCAN": {"vacuum_step_hafnia_less_silica_eV": -0.271, "slab_gap_eV": 3.233, "highest_filled_state_shares": {"Si": 0.0, "O": 0.96, "Hf": 0.04, "Dy": 0.0, "Nb": 0.0}, "lowest_empty_state_shares": {"Si": 0.01, "O": 0.32, "Hf": 0.03, "Dy": 0.03, "Nb": 0.61}, "threshold_shift_V": -1.57, "largest_force_left_eV_per_angstrom": 0.117, "dopants": {"Dy": {"effective_coordination_number": 5.4, "oxygen_bond_angstrom": 2.273, "share_of_its_oxygens_on_Si": 0.36, "share_of_its_oxygens_on_Hf": 0.54}, "Nb": {"effective_coordination_number": 4.38, "oxygen_bond_angstrom": 1.915, "share_of_its_oxygens_on_Si": 0.1, "share_of_its_oxygens_on_Hf": 0.7}}, "Si_O_Si_bridges": 43, "oxygens_on_one_Si": 10, "O_O_bonds": 0}, "structure_from_the_learned_potentials": {"cell_angstrom": [10.5, 10.5, 30.0], "elements": "Si O O O O Si Si O O O Si O Si O O Si Si O Si Si O O O O O O O Si O O Si O O O O O O O Si O Si Si O O Si O Si O O O O Si O O O O Si O O O Si O O Si O O Si O O Si Si Si O O O O Hf O O Hf Hf O O O O O Hf O O O O O Hf O O O Hf O O O O O O Hf O O Hf Hf Hf O O O O O Hf O O Hf Hf Hf O O Hf O O Hf O O O O Hf Hf O O Hf O Hf O Hf Hf O Hf Hf O O O O O Dy O O Nb Dy O Dy O O Nb O O O O Dy O Dy Dy", "tags": "1111101001001000110101010100110100111100100110101001001000011110010110111121112112111211121211222122111121221212211111122222212121221122221222221111111111111111111111", "positions_angstrom": [[9.388, 0.484, 12.289], [6.908, 7.777, 12.347], [2.16, 8.401, 11.41], [9.238, 7.582, 13.475], [9.684, 1.761, 13.153], [1.683, 9.349, 6.171], [9.155, 6.934, 9.841], [3.358, 4.165, 8.767], [4.925, 0.256, 5.929], [8.764, 8.3, 10.675], [9.61, 0.079, 6.355], [5.833, 0.377, 8.395], [3.228, 1.894, 11.698], [0.012, 7.313, 9.047], [5.95, 8.423, 5.599], [5.747, 9.278, 8.665], [8.184, 2.26, 10.286], [2.339, 3.186, 12.116], [7.364, 8.308, 6.443], [5.981, 2.859, 12.394], [2.105, 6.207, 8.014], [0.262, 4.66, 12.66], [8.967, 1.576, 6.177], [8.599, 1.068, 18.693], [4.511, 8.769, 7.72], [5.586, 8.918, 10.244], [7.072, 8.589, 8.027], [4.584, 9.181, 6.126], [8.806, 0.861, 10.819], [1.8, 5.098, 15.044], [1.116, 0.447, 8.476], [5.587, 4.392, 12.604], [8.209, 4.13, 6.868], [3.106, 8.949, 5.448], [8.292, 4.554, 13.141], [2.407, 5.987, 12.49], [6.724, 2.561, 10.947], [5.418, 9.976, 12.746], [8.014, 2.541, 7.1], [8.266, 6.064, 8.768], [8.46, 8.342, 12.288], [0.682, 6.831, 7.643], [0.907, 7.991, 6.564], [0.154, 9.95, 12.17], [5.588, 8.7, 11.872], [1.533, 2.036, 8.461], [2.577, 8.967, 18.177], [8.243, 2.182, 8.671], [1.497, 4.956, 10.331], [2.145, 10.183, 7.483], [6.48, 2.259, 6.692], [1.568, 9.902, 11.427], [10.131, 0.107, 7.913], [10.202, 5.732, 6.987], [6.756, 2.105, 13.602], [7.892, 6.78, 6.274], [8.597, 5.654, 7.218], [3.987, 2.076, 7.501], [8.492, 9.428, 6.036], [9.278, 5.977, 11.119], [1.687, 4.616, 11.903], [3.585, 6.511, 10.18], [9.19, 3.442, 10.784], [5.31, 1.259, 7.133], [0.48, 10.253, 5.477], [3.521, 1.92, 10.116], [3.064, 2.584, 8.699], [1.321, 10.355, 9.926], [4.505, 7.557, 12.341], [2.675, 5.5, 9.334], [3.154, 7.152, 11.607], [9.288, 4.582, 11.908], [5.283, 2.139, 16.404], [7.04, 4.393, 15.416], [1.948, 9.275, 22.738], [0.319, 2.741, 20.432], [8.444, 5.366, 16.718], [1.898, 8.56, 14.182], [8.946, 9.275, 22.737], [1.84, 1.047, 20.362], [10.476, 7.619, 18.05], [3.698, 8.949, 24.551], [1.537, 2.129, 16.61], [10.145, 6.796, 16.192], [0.055, 0.211, 20.811], [1.944, 1.302, 22.537], [1.313, 4.118, 16.594], [2.484, 2.582, 19.241], [5.677, 5.63, 17.972], [5.447, 4.023, 22.737], [7.103, 2.544, 20.553], [8.948, 4.027, 22.74], [5.632, 1.074, 20.39], [6.201, 0.204, 18.564], [3.697, 1.256, 24.491], [0.196, 6.508, 24.501], [3.699, 10.388, 23.02], [3.408, 3.852, 16.977], [7.197, 6.507, 24.496], [1.948, 4.027, 22.735], [7.317, 10.406, 20.874], [7.389, 3.587, 17.785], [3.733, 0.37, 20.894], [3.348, 1.845, 17.385], [0.2, 3.697, 24.55], [5.075, 2.419, 18.932], [5.447, 7.802, 24.127], [0.196, 10.39, 23.021], [5.672, 7.649, 16.886], [7.196, 3.697, 24.552], [0.143, 5.346, 20.905], [0.196, 8.95, 24.55], [8.945, 1.303, 22.54], [9.16, 5.98, 18.488], [5.257, 4.443, 16.48], [1.303, 5.172, 18.325], [2.561, 0.076, 18.549], [8.954, 6.293, 20.485], [7.969, 9.488, 19.079], [8.946, 7.803, 24.128], [8.948, 6.554, 22.543], [3.698, 6.506, 24.499], [5.446, 2.551, 24.126], [5.445, 1.302, 22.54], [0.197, 1.256, 24.493], [1.741, 4.352, 20.055], [7.195, 8.948, 24.551], [9.245, 9.094, 17.482], [5.445, 6.55, 22.543], [3.584, 4.808, 20.748], [8.947, 2.551, 24.126], [1.946, 7.804, 24.131], [1.65, 8.075, 19.14], [4.971, 6.128, 15.462], [0.197, 5.142, 23.028], [5.448, 9.273, 22.735], [3.698, 5.14, 23.025], [7.198, 1.256, 24.497], [9.055, 1.783, 20.535], [7.198, 5.139, 23.025], [1.946, 6.554, 22.546], [1.947, 2.552, 24.123], [7.198, 10.39, 23.023], [3.697, 3.698, 24.551], [2.523, 0.5, 12.15], [3.305, 0.449, 15.6], [3.986, 8.425, 17.672], [9.327, 8.148, 19.878], [5.453, 0.532, 14.631], [9.774, 4.048, 16.055], [8.306, 9.876, 12.906], [1.64, 9.954, 15.301], [5.61, 4.425, 19.901], [7.676, 1.107, 16.032], [8.568, 2.75, 14.656], [1.498, 8.869, 16.875], [7.522, 6.951, 15.842], [6.952, 1.777, 17.622], [6.23, 9.201, 15.656], [6.802, 8.079, 18.459], [10.387, 10.337, 15.102], [7.281, 5.362, 20.875], [0.718, 6.654, 14.233], [4.576, 1.994, 12.541], [6.503, 5.895, 13.797], [8.492, 8.99, 15.419]]}, "structure_after_r2SCAN": {"cell_angstrom": [10.5, 10.5, 30.0], "elements": "Si O O O O Si Si O O O Si O Si O O Si Si O Si Si O O O O O O O Si O O Si O O O O O O O Si O Si Si O O Si O Si O O O O Si O O O O Si O O O Si O O Si O O Si O O Si Si Si O O O O Hf O O Hf Hf O O O O O Hf O O O O O Hf O O O Hf O O O O O O Hf O O Hf Hf Hf O O O O O Hf O O Hf Hf Hf O O Hf O O Hf O O O O Hf Hf O O Hf O Hf O Hf Hf O Hf Hf O O O O O Dy O O Nb Dy O Dy O O Nb O O O O Dy O Dy Dy", "tags": "1111101001001000110101010100110100111100100110101001001000011110010110111121112112111211121211222122111121221212211111122222212121221122221222221111111111111111111111", "positions_angstrom": [[9.448, 0.435, 12.272], [6.962, 7.739, 12.349], [2.266, 8.424, 11.365], [9.302, 7.528, 13.451], [9.789, 1.713, 13.116], [1.683, 9.349, 6.171], [9.164, 6.914, 9.845], [3.358, 4.165, 8.767], [4.925, 0.256, 5.929], [8.774, 8.274, 10.671], [9.61, 0.079, 6.355], [5.833, 0.377, 8.395], [3.276, 1.891, 11.696], [0.012, 7.313, 9.047], [5.95, 8.423, 5.599], [5.747, 9.278, 8.665], [8.24, 2.234, 10.284], [2.437, 3.213, 12.128], [7.364, 8.308, 6.443], [6.042, 2.8, 12.393], [2.105, 6.207, 8.014], [0.314, 4.642, 12.656], [8.967, 1.576, 6.177], [8.708, 0.976, 18.643], [4.511, 8.769, 7.72], [5.616, 8.904, 10.243], [7.072, 8.589, 8.027], [4.584, 9.181, 6.126], [8.855, 0.827, 10.805], [1.872, 5.018, 14.986], [1.116, 0.447, 8.476], [5.644, 4.329, 12.621], [8.209, 4.13, 6.868], [3.106, 8.949, 5.448], [8.348, 4.475, 13.113], [2.44, 6.005, 12.474], [6.787, 2.541, 10.942], [5.459, 9.914, 12.775], [8.014, 2.541, 7.1], [8.266, 6.064, 8.768], [8.508, 8.307, 12.289], [0.682, 6.831, 7.643], [0.907, 7.991, 6.564], [0.189, 9.87, 12.132], [5.644, 8.663, 11.875], [1.533, 2.036, 8.461], [2.675, 8.872, 18.104], [8.243, 2.182, 8.671], [1.512, 4.953, 10.339], [2.145, 10.183, 7.483], [6.48, 2.259, 6.692], [1.614, 9.896, 11.413], [10.131, 0.107, 7.913], [10.202, 5.732, 6.987], [6.835, 2.033, 13.577], [7.892, 6.78, 6.274], [8.597, 5.654, 7.218], [3.987, 2.076, 7.501], [8.492, 9.428, 6.036], [9.312, 5.943, 11.106], [1.74, 4.618, 11.911], [3.616, 6.49, 10.165], [9.271, 3.405, 10.758], [5.31, 1.259, 7.133], [0.48, 10.253, 5.477], [3.528, 1.914, 10.106], [3.064, 2.584, 8.699], [1.343, 10.354, 9.918], [4.576, 7.498, 12.319], [2.675, 5.5, 9.334], [3.212, 7.149, 11.591], [9.35, 4.543, 11.891], [5.398, 2.073, 16.385], [7.137, 4.3, 15.39], [2.042, 9.179, 22.681], [0.413, 2.648, 20.39], [8.545, 5.271, 16.693], [1.988, 8.534, 14.148], [9.04, 9.179, 22.68], [1.936, 0.945, 20.305], [10.564, 7.54, 18.023], [3.792, 8.853, 24.494], [1.665, 1.985, 16.479], [10.208, 6.774, 16.143], [0.146, 0.12, 20.741], [2.037, 1.206, 22.48], [1.43, 3.991, 16.519], [2.553, 2.476, 19.164], [5.745, 5.535, 17.947], [5.541, 3.927, 22.68], [7.198, 2.436, 20.472], [9.042, 3.931, 22.683], [5.72, 0.968, 20.345], [6.307, 0.12, 18.511], [3.79, 1.16, 24.434], [0.29, 6.412, 24.444], [3.792, 10.292, 22.963], [3.498, 3.741, 16.911], [7.291, 6.411, 24.439], [2.042, 3.931, 22.678], [7.412, 10.31, 20.82], [7.491, 3.541, 17.792], [3.826, 0.275, 20.838], [3.461, 1.733, 17.328], [0.294, 3.601, 24.493], [5.171, 2.322, 18.89], [5.54, 7.707, 24.07], [0.29, 10.294, 22.964], [5.776, 7.542, 16.861], [7.29, 3.601, 24.495], [0.236, 5.251, 20.836], [0.29, 8.855, 24.493], [9.038, 1.207, 22.483], [9.269, 5.892, 18.444], [5.346, 4.353, 16.449], [1.392, 5.046, 18.246], [2.684, -0.024, 18.489], [9.05, 6.199, 20.442], [8.071, 9.394, 19.033], [9.04, 7.707, 24.07], [9.042, 6.458, 22.486], [3.792, 6.411, 24.442], [5.54, 2.455, 24.069], [5.538, 1.206, 22.483], [0.29, 1.161, 24.436], [1.828, 4.249, 19.992], [7.289, 8.852, 24.494], [9.337, 9.022, 17.453], [5.538, 6.454, 22.486], [3.672, 4.688, 20.692], [9.041, 2.456, 24.069], [2.04, 7.708, 24.073], [1.752, 7.986, 19.076], [5.074, 6.035, 15.427], [0.291, 5.046, 22.97], [5.542, 9.177, 22.677], [3.792, 5.045, 22.968], [7.292, 1.16, 24.44], [9.16, 1.692, 20.492], [7.291, 5.043, 22.968], [2.039, 6.458, 22.489], [2.041, 2.456, 24.065], [7.292, 10.294, 22.966], [3.791, 3.602, 24.493], [2.522, 0.523, 12.148], [3.483, 0.318, 15.61], [4.074, 8.306, 17.598], [9.423, 8.057, 19.832], [5.61, 0.443, 14.68], [9.878, 3.972, 16.012], [8.363, 9.84, 12.906], [1.741, 9.94, 15.26], [5.701, 4.331, 19.876], [7.753, 1.057, 16.012], [8.645, 2.669, 14.637], [1.588, 8.817, 16.811], [7.61, 6.846, 15.825], [7.064, 1.717, 17.634], [6.368, 9.1, 15.646], [6.902, 7.981, 18.428], [10.468, 10.248, 15.077], [7.386, 5.258, 20.823], [0.805, 6.632, 14.241], [4.644, 1.932, 12.497], [6.596, 5.826, 13.787], [8.617, 8.864, 15.405]]}, "notes_on_the_results": {"known_limit": "Where our DFT code holds a lanthanide's 4f shell in the core, it uses pslibrary's PAW files with an added f projector. That projector was set by agreement with VASP, so a repeat in VASP isn't wholly independent. "}, "run_times": ["melt and quench of 2 cells with the learned potential PET-MAD, 64 runs (166 atoms): 2,020 to 5,031 s each on 4 vCPUs (AMD EPYC, Intel Xeon).", "r²SCAN relaxation in our DFT code, 128 runs (166 atoms): 117 to 952 s each on 16 vCPUs (AMD EPYC, Intel Xeon).", "HSE06 single point in our DFT code, 4 runs (166 atoms): 514 to 1,185 s each on 16 vCPUs (AMD EPYC, Intel Xeon)."]}